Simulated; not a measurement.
{"formula": "SrZnPdF6", "space_group": "P312", "property": "lattice thermal conductivity", "of": {"temperature_K": 600}, "method": {"name": "the phonons' Boltzmann equation with three-phonon, four-phonon and isotope scattering but none by spins, and wave-like tunnelling between branches, on forces from r²SCAN", "program": "The DFT code, phono3py 4.13 and FourPhonon 1.3, with our own scripts for the force constants", "known_error": "In our tests near 300 K, some in PBEsol, crystals that were too anharmonic for this method or had imaginary modes came out at 0.3 to 4 times the measured value."}, "notes": ["The crystal is taken as perfectly ordered, and any mixing of its elements on one kind of site, as in a solid solution, would usually lower the conductivity, and greatly if their masses differ widely.", "The forces are those of the ferromagnetic state that was calculated, at 0 K. Heat that the spins carry is left out, and so is their scattering of phonons. That scattering would lower the lattice's part, above all where the spins are disordered. In our test at 300 K, MnF₂, MnO and MnTe, and NiO and Fe₂O₃ with a U, came out at 0.7 to 1.4 times their measured conductivities, but Cr₂O₃ at 3.4 times.", "Wavevectors q are in the reciprocal axes of the conventional cell.", "The remaining notes are on the crystal's structure and ground state.", "r²SCAN can choose the wrong magnetic order, or give one to a crystal that really has none."], "caution": "Some of these results are doubtful; see the notes after them.", "values": {"conductivity_W_per_m_K": null}, "structure": {"cell": {"a": 5.49, "c": 5.186}, "sites": [["Sr", "1a", 0, 0, 0], ["Zn", "1d", "1/3", "2/3", 0.5], ["Pd", "1f", "2/3", "1/3", 0.5], ["F", "6l", 0.0196, 0.3649, 0.7186]], "relaxed_in": "r²SCAN", "starting_structure": "a calculated one from the Alexandria database"}, "ground_state": {"method": "r²SCAN", "program": "dft", "energy_above_hull_meV_per_atom": 42, "magnetic_order": "ferromagnetic", "kind_of_order_is_decided_in_this_method": false}, "notes_on_the_results": {"notes": ["The conductivity isn't settled, since in displacements as large as thermal motion's at 600 K the cubic forces are 36.4% of the harmonic ones, and we trust force constants of the lattice at rest only up to 30%. The fitted force constants give no imaginary phonon.", "Its phonons' widths are on average 8.6% of their frequencies, where we trust this perturbation theory only up to 8%. Without four-phonon scattering, whose calculated rates are unsure once they are so high, the mean width would be 5.7%. The solution itself came to 1.54 W/(m K), as a mean over directions. That and the figures below may be far off, and count as no values. In our tests, crystals that were too anharmonic mostly came out at 0.4 to 0.9 times their measured conductivities, but CuI at 4 times. The force constants were fitted to the forces in 158 randomly displaced supercells, with Born charges found by perturbation theory with PBEsol+U, on the crystal as relaxed in that, with a U of 3.5 eV on Pd.", "By direction, the solution came to 1.61 W/(m K) in the plane of a and b, and 1.40 along c.", "The heat capacity is 2.67 MJ/(m³ K). In displacements as large as classical thermal motion's, the cubic forces are 36% of the harmonic ones. The strongest bonds set that figure, which says little of a loosely held atom. Over all the modes, most of which carry little heat, the phonons' widths are on average 8.6% of their frequencies, and would be 5.7% without four-phonon scattering. Four-phonon collisions make 21% of the scattering of those that carry the heat.", "Half of the heat is carried by phonons below 44 cm⁻¹, and nine tenths below 117, in a spectrum that reaches 447 and whose widest gap runs from 273 to 309. Half is carried by free paths of over 7.6 nm, in modes that hold 0.90% of the heat capacity. Half is carried by phonons that are faster than 2.2 km/s, and half by those that live longer than 3.4 ps. These medians follow whichever modes still carry the heat, so more scattering can raise them.", "By frequency, in steps of 20 cm⁻¹ from zero, the shares of the heat are 13, 31, 25, 11, 7, 5, 3, 1 and 1%, with 5% above 180. By branch, counted from the lowest at each wavevector, the first 6 carry 27, 29, 22, 5, 3 and 2%, and the other 21 together 11%.", "These are the 8 modes with the largest shares of the heat on this mesh of 1,331 wavevectors, each with its number of equivalent wavevectors, its frequency, speed and lifetime, and their joint share: branch 3 at q = (1/11, 0, 0), ×6, 30 cm⁻¹, 4.7 km/s, 11 ps, 5.5%; branch 2 at q = (1/11, 0, 1/11), ×12, 20 cm⁻¹, 2.8 km/s, 15 ps, 4.7%; branch 1 at q = (1/11, 0, 1/11), ×12, 15 cm⁻¹, 2.0 km/s, 27 ps, 4.1%; branch 3 at q = (1/11, 0, 1/11), ×12, 41 cm⁻¹, 4.4 km/s, 4.9 ps, 3.7%; branch 2 at q = (1/11, 0, 0), ×6, 18 cm⁻¹, 2.7 km/s, 21 ps, 3.6%; branch 1 at q = (1/11, 0, 0), ×6, 12 cm⁻¹, 1.8 km/s, 29 ps, 2.1%; branch 2 at q = (2/11, 0, 1/11), ×12, 33 cm⁻¹, 2.8 km/s, 7.7 ps, 1.8%; branch 1 at q = (1/11, 0, 2/11), ×12, 25 cm⁻¹, 2.5 km/s, 8.5 ps, 1.6%. The modes nearest Γ also stand for the longer waves that the mesh misses, so their shares, and those of the lowest frequencies, depend on the mesh. The four-phonon rates are sampled at random, so the lifetime and share of a mode that is scattered mostly that way can be far off.", "It would be 20% higher without four-phonon scattering, the same with one isotope of each element, and the same by relaxation times, which treat every collision as resisting the flow. Tunnelling between modes gives 29% of it, or 0.44 W/(m K), which is left out of the shares of the heat above. Our own correction for the longest sound waves, which phono3py's mesh samples poorly, gives 8% of the conductivity. In grains of 100 nm, whose walls scatter every phonon, it is 1.37 W/(m K), or 89% as much. That includes 0.44 W/(m K) of tunnelling, which was calculated again with the walls' scattering added to the modes' widths. Of the heat in those grains, tunnelling aside, half is carried below 50 cm⁻¹ and nine tenths below 127, and the lowest three branches carry 74%. With tunnelling, the conductivity within such a grain is 1.43 W/(m K) along a, 1.43 along b and 1.25 along c. Tunnelling isn't calculated again for the mean values without four-phonon scattering and with one isotope of each element, but is held at 0.44 W/(m K).", "By the fitted force constants, the lowest optical mode at Γ is 86 cm⁻¹, with 69% of its kinetic energy on F and 30% on Sr; and the lowest mode of the waves that double the cell, at L, is 32 cm⁻¹, moving the atoms mostly perpendicular to c, with 37% of its kinetic energy on Sr, 27% on F, 22% on Pd and 14% on Zn. Under 40 cm⁻¹ the fit can be off by tens of cm⁻¹, and can hide a weak instability. A mode can be low because its atoms are heavy, so these shares needn't show which atom is held most loosely.", "At 600 K its phonons are strongly damped. Heat then also shifts their frequencies, which is left out, and can change the value by a third or more.", "A separate calculation of its harmonic spectrum, by frozen waves, found no imaginary mode at its own wavevectors.", "The remaining notes are on the crystal's structure and ground state.", "The magnetic order is undecided, since the lowest states are too close to rank with confidence.", "The gap depends on the order: in r²SCAN and on the same k-points, another state, with opposed spins and no net moment, has a gap that is 0.07 eV wider.", "Without a U, the gap in r²SCAN of a compound with moments on an open d shell can be several times too narrow."]}, "run_times": {"this_property": ["Drawing of randomly displaced supercells: 2 s on 4 vCPUs (AMD EPYC).", "r²SCAN single point, 116 runs (spin-polarised): from 6 s (36 atoms, 2×2×2 k-mesh) to 26 s (45 atoms, 9 k-points) on 16 vCPUs (AMD EPYC), summing to 27 min.", "r²SCAN single point, 46 runs (spin-polarised): from 17 s (27 atoms, 2×2×2 k-mesh) to 25 s (27 atoms, 12 k-points) on 4 vCPUs (AMD EPYC), summing to 17 min.", "PBEsol+U single point, 2 runs (9 atoms, spin-polarised): 8 s (81 k-points) and 15 s (7×7×7 k-mesh) on 4 vCPUs (AMD EPYC).", "PBEsol+U relaxation (9 atoms, 81 k-points, spin-polarised, 5 steps): 14 s on 4 vCPUs (AMD EPYC).", "PBEsol+U single point with band energies, 3 runs (9 atoms, 7×7×7 k-mesh, spin-polarised): from 19 s (bands at 30 k-points) to 25 s (bands at 68 k-points) on 4 vCPUs (AMD EPYC), summing to 64 s.", "PBEsol+U DFPT permittivity and Born charges with their ground state (9 atoms, 81 k-points, further k-points of its own for the field's response, spin-polarised): 33 s on 4 vCPUs (AMD EPYC).", "phono3py and FourPhonon, phonon Boltzmann transport with three-phonon scattering and randomly sampled four-phonon processes, after a fit of force constants to given forces (9 atoms, 1,331 three-phonon q-points): 5.4 min on 16 vCPUs (AMD EPYC).", "Together these used 9.9 vCPU-hours."]}}